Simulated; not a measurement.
{"formula": "HfB2", "space_group": "P6/mmm", "property": "relaxed structure and ground state", "method": {"name": "PBE+D3", "program": "dft", "in_general": "The crystal is relaxed with density functional theory in a plane-wave PAW code, using PBE+D3, with spin. That is PBE, a GGA functional, with the D3(BJ) correction for dispersion forces. DFT starts from a learned potential's guess (PET-MAD or PET-OMat) where that lies near the starting structure, and from the starting structure too where the guess goes far. A few collinear magnetic orders are tried wherever a moment survives, and the relaxation keeps the starting symmetry unless such an order lowers it. All this is at 0 K, for perfectly ordered crystals, without zero-point energy, spin–orbit coupling or a Hubbard U."}, "values": {"volume_Å3_per_atom": 9.72, "density_g_per_cm3": 11.39, "formation_energy_eV_per_atom": -1.082, "band_gap_eV": 0.0, "magnetic_order": "none"}, "structure": {"cell": {"a": 3.122, "c": 3.455}, "sites": [["Hf", "1a", 0, 0, 0], ["B", "2d", "1/3", "2/3", 0.5]], "relaxed_in": "PBE+D3", "starting_structure": "a measured one from the Crystallography Open Database", "before_relaxation": {"space_group": "P6/mmm", "cell": {"a": 3.14, "c": 3.48}, "sites": [["Hf", "1a", 0, 0, 0], ["B", "2d", "1/3", "2/3", 0.5]]}}, "measured": ["Measured at an unlisted temperature: a = 3.140 Å and c = 3.480 Å (Holleck, Journal of Nuclear Materials, 1967; COD 1510711). The relaxed volume is 1.9% smaller."], "notes_on_the_results": {"notes": ["Relaxed HfB₂: space group P6/mmm, 3 atoms in the primitive cell, 9.72 Å³ per atom, 11.39 g/cm³", "Neighbours: Hf has 12 B at 2.50 Å and 8 Hf (6 at 3.12 and 2 at 3.46 Å). B has 3 B at 1.80 Å and 6 Hf at 2.50 Å.", "Formation energy: −1.082 eV per atom, from hcp Hf (space group P6_3/mmc) and α-rhombohedral B (space group R-3m).", "Magnetism: no moments. No lower state came from starting with parallel spins.", "Band gap (PBE+D3): none, so it is a metal. Its electrons could fill whole bands, but these overlap the next by at least 1.27 eV. The density of states at the Fermi level, averaged over about 0.1 eV, is 0.09 per eV per atom."]}, "run_times": {"this_calculation": ["PBE+D3 single point, 4 runs (3 atoms): from 1 s (1,210 k-points, light settings) to 2 s (1,210 k-points, spin-polarised, light settings) on 4 vCPUs, summing to 7 s.", "PBE+D3 relaxation, 2 runs (3 atoms): 4 s (1,584 k-points, 5 steps) and 22 s (8,379 k-points, 6 steps) on 4 vCPUs (AMD EPYC).", "PBE+D3 single point with band energies (3 atoms, 1,859 k-points, bands at 500 k-points): 3 s on 4 vCPUs (AMD EPYC).", "s-dftd3, D3 dispersion energies at several volumes (3 atoms): 1 s on 4 vCPUs (Intel Xeon).", "Together these used 2.5 vCPU-minutes."]}}